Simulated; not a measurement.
{"formula": "P", "space_group": "P-3m1", "property": "refractive index and optical absorption", "method": {"name": "r²SCAN+rVV10 by independent particles, moved to HSE06's gap, without excitons, local fields, phonons or spin–orbit coupling", "program": "dft", "known_error": "In our tests on 54 crystals with direct gaps over 1.2 eV, it missed the refractive index measured below the gap by 3% on average, while Abbe numbers were about a quarter too high, and absorption near the edge was often only half the measured."}, "notes": ["Local fields would lower the index and the absorption most for light polarised perpendicular to its layers. In our tests on four layered semiconductors, that index less the one within the layers was 0.2 to 0.6 too high, so a large birefringence may be half the real one, and a small one many times too small or of the wrong sign.", "Coordinates of k are in the reciprocal axes of the conventional cell."], "caution": "The crystal's structure or ground state is in some doubt; see the notes after the results.", "structure": {"cell": {"a": 3.27, "c": 4.658}, "sites": [["P", "2d", "1/3", "2/3", 0.1317]], "relaxed_in": "r²SCAN+rVV10", "starting_structure": "a calculated one from the Alexandria database"}, "values": {"refractive_index_at_long_wavelengths": 2.98, "electronic_permittivity": 8.87, "refractive_index_at_589_nm": 3.29, "refractive_index_at_589_nm_by_polarisation": {"across c": 3.54, "along c": 2.74}, "birefringence_at_long_wavelengths": 0.66, "birefringence_at_589_nm": 0.792, "abbe_number": null, "onset_of_direct_absorption_at_1_per_μm_eV": 2.46, "onset_above_band_gap_eV": 1.66, "onset_of_direct_absorption_at_10_per_μm_eV": 2.8, "direct_absorption_at_589_nm_per_μm": 0, "efficiency_of_an_ideal_solar_cell_0.5_μm_thick_by_direct_absorption_percent": 2.8}, "measured": ["Measured on P (I-43m): refractive index 2.1442 (at 589 nm, isotropic form).", "Measured on P (phase not stated): refractive index 2.72 (at 589 nm, in the basal plane, uniaxial form).", "Measured on P (phase not stated): refractive index 3.2 (at 589 nm, along c, uniaxial form, second listing).", "Measured on P (yellow, I-43m): refractive index 2.1442 (at 589 nm, 298 K).", "Measured on P (tetragonal red (red P-IV)): refractive index 2.72 (single crystal, in the basal plane).", "Measured on P (hexagonal): refractive index 3.2 (at 589 nm, along c).", "Measured on P (tetragonal): refractive index 3.15 (at 589 nm, along c).", "Measured on P (black phosphorus, Cmce): size of the birefringence 0.245 (at 520 nm)."], "ground_state": {"method": "r²SCAN+rVV10", "program": "dft", "energy_above_hull_meV_per_atom": 53, "magnetic_order": "none"}, "notes_on_the_results": {"notes": ["Every transition is moved up by 0.55 eV, which makes the least direct gap 2.46 eV, as in HSE06. The band gap in HSE06 is 0.81 eV, and without phonons nothing is absorbed between the two.", "The transition across r²SCAN+rVV10's least direct gap, at a point near k = (0, 0.23, 0.42), is weak: its Kane energy 2|p|²/m is 0.91 eV, as a mean over polarisations (0.98 across c and 0.77 along c). The first transition at that point whose mean Kane energy is 1 eV or more lies 2.35 eV higher.", "Up to 9 eV, the mean ε₂, smoothed, has peaks of 26 at 4.9 eV and 9.3 at 8.0 eV.", "The mean index rises by 0.4288 from 656 to 486 nm, for an Abbe number of 5.4, which doesn't count, since the crystal absorbs at or near those wavelengths.", "Sunlight (AM1.5G) offers 54.1 mA/cm² above the band gap of 0.81 eV, of which a film 500 nm thick on a mirror, with no reflection at its front, absorbs 6.6 by direct transitions. With only the radiative loss of a perfect absorber with that gap, a film's efficiency would be 2.8%. With so indirect a gap a real film also absorbs with a phonon's help, as silicon does, and could be far more efficient.", "The onsets share the error of HSE06's gap. In our tests on 27 semiconductors to which it gave under 1 eV, HSE06 missed the measured gap by 0.2 eV on average.", "The remaining notes are on the crystal's structure and ground state.", "The crystal's relaxation began in space group C2/m with 2 atoms in the primitive cell, and ended within 0.03 Å of the higher symmetry of space group P-3m1.", "The crystal lies 53 meV per atom above another structure of this formula, in space group P2/c.", "In r²SCAN+rVV10, a gap as narrow as this crystal's is often half the real one, or less."]}, "run_times": {"this_property": ["HSE06 single point with band energies (2 atoms, 320 k-points, bands at 8 k-points): 7 s on 16 vCPUs (AMD EPYC).", "r²SCAN+rVV10 single point with independent-particle optics, 2 runs (2 atoms, 720 k-points): 6 s (1 k-point for the optics, 5 empty bands) and 3.6 min (10 empty bands) on 4 vCPUs (AMD EPYC).", "Together these used 17 vCPU-minutes."]}}